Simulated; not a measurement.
{"formula": "Y2Ti4O11", "space_group": "C2/c", "property": "lattice thermal conductivity", "of": {"temperature_K": 600}, "method": {"name": "the phonons' Boltzmann equation with three-phonon, four-phonon and isotope scattering, and wave-like tunnelling between branches, on forces from r²SCAN", "program": "The DFT code, phono3py 4.13 and FourPhonon 1.3, with our own scripts for the force constants", "known_error": "In our test of r²SCAN near 300 K on 7 crystals with such strongly damped phonons, it was typically a factor of 1.4 from the measured value, and mostly too low."}, "notes": ["The crystal is taken as perfectly ordered, and any mixing of its elements on one kind of site, as in a solid solution, would usually lower the conductivity, and greatly if their masses differ widely.", "The conductivity is a mean over directions, for the perfect lattice as it is at 0 K, whether or not that survives to this temperature.", "The force constants were fitted to the forces in 70 randomly displaced supercells, with Born charges found by perturbation theory with r²SCAN.", "The strongest bonds set the cubic forces' share, which says little of a loosely held atom.", "The carriers' medians are weighted by the heat that each mode carries, and that of the free path needn't be the product of the other two. These medians follow whichever modes still carry the heat, so more scattering can raise them.", "Branches are counted from the lowest at each wavevector.", "The phonons' mesh has 162 wavevectors, and a listed mode's share of the heat is that of all its equivalent wavevectors together. The modes nearest Γ also stand for the longer waves that the mesh misses, so their shares, and those of the lowest frequencies, depend on the mesh. The four-phonon rates are sampled at random, so the lifetime and share of a mode that is scattered mostly that way can be far off.", "Tunnelling between branches is in the conductivity, and is left out of the shares of the heat and of the medians.", "An element's sites are numbered in the order in which the structure lists them.", "Wavevectors q are in the reciprocal axes of the conventional cell.", "The remaining notes are on the crystal's structure and ground state.", "In a wide-gap oxide of Ti, V, Nb, Ta, Mo or W, the gap in r²SCAN is typically 0 to 15% below the measured edge of absorption, by our tests."], "caution": "Some of these results are doubtful; see the notes after them.", "structure": {"cell": {"a": 13.288, "b": 5.041, "c": 12.508, "beta": 109}, "sites": [["Y", "8f", 0.197, 0.0093, 0.095], ["Ti", "8f", 0.0308, 0.4486, 0.9027], ["Ti", "8f", 0.1134, 0.0583, 0.3104], ["O", "4e", 0, 0.3473, 0.25], ["O", "8f", 0.0467, 0.1384, 0.6664], ["O", "8f", 0.0698, 0.3452, 0.0568], ["O", "8f", 0.1398, 0.2682, 0.4442], ["O", "8f", 0.1621, 0.2381, 0.9018], ["O", "8f", 0.2223, 0.1817, 0.2762]], "relaxed_in": "r²SCAN", "starting_structure": "a guess, made by putting other elements into another crystal's structure, and relaxing or resizing it with learned potentials"}, "values": {"conductivity_W_per_m_K": 1.8, "conductivity_by_axis_W_per_m_K": {"a": 1.4, "b": 2.1, "c": 1.8}, "isotopically_pure_conductivity_W_per_m_K": 1.8, "conductivity_in_100_nm_grains_W_per_m_K": 1.7, "conductivity_by_axis_within_one_100_nm_grain_W_per_m_K": {"a": 1.4, "b": 2.0, "c": 1.8}, "frequency_below_which_heat_is_carried_in_100_nm_grains_cm-1": {"50%": 77, "90%": 366}, "percent_of_heat_by_the_lowest_three_branches_in_100_nm_grains": 55, "lattice_thermal_diffusivity_mm2_per_s": 0.55, "isochoric_heat_capacity_MJ_per_m3_K": 3.27, "heat_carriers": {"median_free_path_nm": 3.6, "median_speed_km_per_s": 3.0, "median_lifetime_ps": 1.2, "percent_of_heat_capacity_that_carries_half_the_heat": 0.82}, "frequency_below_which_heat_is_carried_cm-1": {"50%": 71, "90%": 351}, "percent_of_heat_by_frequency_cm-1": {"0 to 100": 63, "100 to 200": 15, "200 to 300": 9, "300 to 400": 5, "400 to 500": 2, "500 to 600": 2, "over 600": 4}, "percent_of_heat_by_branch": {"1": 19, "2": 26, "3": 12, "4": 4, "5": 1, "6": 1, "7 to 102": 36}, "modes_that_carry_the_most_heat": [{"branch": 2, "at": "q = (1/3, 1/9, 0)", "equivalent_wavevectors": 4, "frequency_cm-1": 48, "speed_km_per_s": 3.8, "lifetime_ps": 7.1, "percent_of_heat": 5.5}, {"branch": 2, "at": "q = (0, 1/9, 1/3)", "equivalent_wavevectors": 4, "frequency_cm-1": 49, "speed_km_per_s": 3.8, "lifetime_ps": 4.8, "percent_of_heat": 3.9}, {"branch": 3, "at": "q = (1/3, 0, 0)", "equivalent_wavevectors": 2, "frequency_cm-1": 59, "speed_km_per_s": 6.6, "lifetime_ps": 2.5, "percent_of_heat": 3.5}, {"branch": 2, "at": "q = (0, 1/9, 0)", "equivalent_wavevectors": 2, "frequency_cm-1": 30, "speed_km_per_s": 3.9, "lifetime_ps": 6.4, "percent_of_heat": 2.6}, {"branch": 3, "at": "q = (0, 1/9, 0)", "equivalent_wavevectors": 2, "frequency_cm-1": 61, "speed_km_per_s": 7.9, "lifetime_ps": 1.6, "percent_of_heat": 2.6}, {"branch": 1, "at": "q = (0, 0, 1/3)", "equivalent_wavevectors": 2, "frequency_cm-1": 36, "speed_km_per_s": 3.6, "lifetime_ps": 4.7, "percent_of_heat": 2.3}, {"branch": 1, "at": "q = (0, 1/9, 1/3)", "equivalent_wavevectors": 4, "frequency_cm-1": 46, "speed_km_per_s": 3.8, "lifetime_ps": 2.6, "percent_of_heat": 2.2}, {"branch": 2, "at": "q = (1/3, 1/9, −1/3)", "equivalent_wavevectors": 4, "frequency_cm-1": 49, "speed_km_per_s": 3.8, "lifetime_ps": 2.6, "percent_of_heat": 2.1}], "heat_capacity_weighted_anharmonic_linewidth_percent_of_frequency": 7.1, "cubic_forces_at_classical_thermal_displacements_percent_of_harmonic": 20, "four_phonon_percent_of_heat_carrying_phonons_scattering": 21, "tunnelling_percent_of_conductivity": 59}, "ground_state": {"method": "r²SCAN", "program": "dft", "energy_above_hull_meV_per_atom": 3, "magnetic_order": "none"}, "notes_on_the_results": {"notes": ["The conductivity would be 14% higher without four-phonon scattering, and unchanged in the relaxation-time approximation.", "Our own correction for the longest sound waves, which phono3py's mesh samples poorly, gives 6% of the conductivity.", "The grains' walls are taken to scatter every phonon. The conductivity in grains includes 1.1 W/(m K) of tunnelling, which was calculated again with the walls' scattering added to the modes' widths. The values by axis within one grain include tunnelling.", "Tunnelling isn't calculated again for the mean values without four-phonon scattering and with one isotope of each element, but is held at 1.1 W/(m K).", "By the fitted force constants, the lowest optical mode at Γ is 77 cm⁻¹, with 46% of its kinetic energy on Y, 28% on O (14% on O4) and 26% on Ti (23% on Ti2); and the lowest mode of the waves that double the cell, at q = (0, 0, 1/2), is 50 cm⁻¹, with 37% of its kinetic energy on Ti (20% on Ti2 and 17% on Ti1), 32% on Y and 31% on O. A mode can be low because its atoms are heavy, so these shares needn't show which atom is held most loosely.", "At 600 K its phonons are strongly damped. Heat then also shifts their frequencies, which is left out, and can change the value by a third or more.", "A separate calculation of its harmonic spectrum, by frozen waves, found no imaginary mode at its own wavevectors."]}, "run_times": {"this_property": ["Drawing of randomly displaced supercells: 5 s on 4 vCPUs (AMD EPYC).", "r²SCAN single point, 74 runs: from 9 s (102 atoms, 2 k-points) to 51 s (170 atoms, 6 k-points) on 16 vCPUs (AMD EPYC), summing to 22 min.", "r²SCAN DFPT permittivity and Born charges with their ground state (34 atoms, 30 k-points, further k-points of its own for the field's response): 26 s on 16 vCPUs (AMD EPYC).", "phono3py and FourPhonon, phonon Boltzmann transport with three-phonon scattering and randomly sampled four-phonon processes, after a fit of force constants to given forces (34 atoms, 162 three-phonon q-points): 14 min on 16 vCPUs (AMD EPYC).", "Together these used 9.8 vCPU-hours."]}}